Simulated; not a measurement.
{"formula": "BaC2", "space_group": "I4/mmm", "property": "relaxed structure and ground state", "method": {"name": "rev-vdW-DF2", "program": "VASP 6.6.1", "in_general": "The crystal is relaxed with density functional theory in VASP, a plane-wave PAW code, using rev-vdW-DF2, a nonlocal van der Waals functional, with spin. DFT starts from a learned potential's guess (PET-MAD or PET-OMat) where that lies near the starting structure, and from the starting structure too where the guess goes far. A few collinear magnetic orders are tried wherever a moment survives, and the relaxation keeps the starting symmetry unless such an order lowers it. All this is at 0 K, for perfectly ordered crystals, without zero-point energy, spin–orbit coupling or a Hubbard U. VASP gives the energies, forces and stresses, and our own optimiser moves the atoms and the cell, with the stress corrected for the finite cutoff."}, "structure": {"cell": {"a": 4.338, "c": 7.207}, "sites": [["Ba", "2a", 0, 0, 0], ["C", "4e", 0, 0, 0.4125]], "relaxed_in": "rev-vdW-DF2", "starting_structure": "a calculated one from the Materials Project", "before_relaxation": {"space_group": "I4/mmm", "cell": {"a": 4.407, "c": 7.269}, "sites": [["Ba", "2a", 0, 0, 0], ["C", "4e", 0, 0, 0.413]]}}, "values": {"volume_Å3_per_atom": 22.6, "density_g_per_cm3": 3.95, "formation_energy_eV_per_atom": 0.003, "band_gap_eV": 1.51, "least_direct_gap_eV": 2.23, "magnetic_order": "none"}, "notes_on_the_results": {"notes": ["Relaxed BaC₂: space group I4/mmm, 3 atoms in the primitive cell, 22.60 Å³ per atom, 3.95 g/cm³", "Neighbours: Ba has 10 C (2 at 2.97 and 8 at 3.13 Å). C has 1 C at 1.26 Å and 5 Ba (1 at 2.97 and 4 at 3.13 Å).", "Formation energy: 0.003 eV per atom, from bcc Ba (space group Im-3m) and graphite (space group P6_3/mmc).", "Magnetism: no moments survive from a start with parallel spins.", "Band gap (rev-vdW-DF2): 1.51 eV, indirect, from a point near k = (0.33, 0, 0.58) to the zone-boundary point k = (0.5, 0.5, 0). The least direct gap is 2.23 eV, at a point near k = (0.5, 0.5, 0.08). Here k is in the reciprocal axes of the conventional cell."]}, "run_times": {"this_calculation": ["VASP, rev-vdW-DF2 single point, 2 runs (3 atoms): 17 s (75 k-points, spin-polarised, light settings) and 27 s (7×7×7 k-mesh) on 16 vCPUs (Intel Xeon).", "The learned potential PET-OMat, finite-difference Hessian to precondition DFT's relaxation (3 atoms): 13 s on 4 vCPUs (AMD EPYC).", "VASP, rev-vdW-DF2 relaxation (3 atoms, 75 k-points, 3 steps): 34 s on 16 vCPUs (Intel Xeon).", "VASP, rev-vdW-DF2 single point with band energies (3 atoms, 128 k-points, bands at 136 k-points): 42 s on 16 vCPUs (Intel Xeon).", "Together these used 33 vCPU-minutes."]}}